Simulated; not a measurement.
{"formula": "HfRuIrAl", "space_group": "F-43m", "property": "infrared spectrum", "method": {"name": "r²SCAN, from the harmonic vibrations at Γ and the Born charges", "program": "dft", "known_error": "In our tests of r²SCAN on 200 measured infrared and Raman lines of 41 crystals, half of the frequencies were within 1.6% and nine in ten within 7%, soft ones worst, but no intensity was compared with a measurement."}, "notes": ["By symmetry, the optical modes are 3T2, seen in both Raman and infrared spectra.", "The lines are at their harmonic, transverse frequencies. Stability away from Γ wasn't calculated. Intensities are areas, averaged over directions and for a mole of the formula as it's written. A relative one has the largest as 100. Only the main shares of the kinetic energy are given.", "The remaining notes are on the crystal's structure and ground state.", "The ground state's two gaps alone don't show whether spin–orbit coupling has inverted the bands.", "In an intermetallic compound, boride, carbide or silicide of a transition metal, the gap in r²SCAN can be too wide as well as too narrow."], "caution": "Some of these results are doubtful; see the notes after them.", "structure": {"cell": {"a": 6.249}, "sites": [["Hf", "4a", 0, 0, 0], ["Ru", "4c", 0.25, 0.25, 0.25], ["Ir", "4d", 0.75, 0.75, 0.75], ["Al", "4b", 0.5, 0.5, 0.5]], "relaxed_in": "r²SCAN", "starting_structure": "a calculated one from the Alexandria database"}, "values": {"infrared_active_lines": 3, "strongest_line_cm-1": null}, "ground_state": {"method": "r²SCAN", "program": "dft", "energy_above_hull_meV_per_atom": 0, "magnetic_order": "none"}, "notes_on_the_results": {"notes": ["In r²SCAN the least direct gap is only 0.23 eV, under our limit of 0.3 eV, below which the response to a field may not be converged. So the spectrum's numbers are only as calculated, and none but the number of lines counts as a value.", "The second strongest line, at 175 cm⁻¹, is 88% as strong as the strongest, so a small error could make them change places.", "The Born charges, as means over directions and each element's atoms, are 5.47 for Hf, −4.29 for Ru, −4.26 for Ir and 3.08 for Al. A flat surface's strongest phonon polariton, at which the permittivity is −1, lies at 298 cm⁻¹.", "The highest longitudinal wave lies at 298 cm⁻¹.", "Spin–orbit coupling more than halves the gap in r²SCAN, so these values, which leave it out, may be far off."]}, "run_times": {"this_property": ["r²SCAN DFPT Γ-point phonons, permittivity and Born charges with their ground state (4 atoms, 9×9×9 k-mesh, 22×22×22 k-mesh for the density and further k-points of its own for the field's response): 77 s on 4 vCPUs (AMD EPYC)."]}}